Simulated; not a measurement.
{"formula": "ThPdAl", "space_group": "P-62m", "property": "electric field gradients and quadrupole couplings", "method": {"name": "r²SCAN", "program": "our DFT code", "known_error": "In our tests on 74 crystals, 83 quadrupole couplings of various elements lay typically 10% from the measured ones, and within 25% four times in five, though small ones can be far off."}, "notes": ["The gradients are for atoms at rest. Vzz is the tensor's principal value of largest size. A coupling is the size of eQVzz/h, for the isotope's tabulated quadrupole moment Q (Stone, IAEA, INDC(NDS)-0833, 2021). A site's number counts its element's sites in the structure's order.", "Spin–orbit coupling is left out, which can move the gradients at and beside Th. In our tests it moved some heavy elements' by next to nothing, and Bi's in Bi₂Se₃ by over half.", "We haven't compared a gradient at Th with measurement, so the known error doesn't cover it."], "caution": "Some of these results are doubtful; see the notes after them.", "structure": {"cell": {"a": 7.261, "c": 4.216}, "sites": [["Th", "3f", 0.4222, 0, 0], ["Pd", "1a", 0, 0, 0], ["Pd", "2d", "1/3", "2/3", 0.5], ["Al", "3g", 0.7708, 0, 0.5]], "relaxed_in": "r²SCAN", "starting_structure": "a calculated one from the Materials Project"}, "values": {"sites": {"Th": {"Vzz_1e21_V_per_m2": -24.9, "asymmetry": 0.79, "isotope": "229Th", "quadrupole_coupling_size_MHz": 1870, "highest_NQR_line_MHz": 512}, "Pd1": {"Vzz_1e21_V_per_m2": -3.07, "asymmetry": 0.0, "isotope": "105Pd", "quadrupole_coupling_size_MHz": 49.0, "highest_NQR_line_MHz": 14.7}, "Pd2": {"Vzz_1e21_V_per_m2": 14.6, "asymmetry": 0.0, "isotope": "105Pd", "quadrupole_coupling_size_MHz": 234, "highest_NQR_line_MHz": 70.1}, "Al": {"Vzz_1e21_V_per_m2": 0.79, "asymmetry": 0.8, "Vzz_axis": "at right angles to c", "isotope": "27Al", "quadrupole_coupling_size_MHz": 2.79, "highest_NQR_line_MHz": 0.764}}}, "ground_state": {"method": "r²SCAN", "program": "our DFT code", "energy_above_hull_meV_per_atom": 0, "magnetic_order": "none"}, "notes_on_the_results": {"notes": ["By Löwdin's projections, Al's p orbital along the axis of Vzz holds 0.73 electrons, and the two across it 0.81 each on average. These counts move charge from anions to cations, so they compare only between sites with like neighbours, and to about 0.03 electron. In our tests an imbalance of under 0.2 electron followed the gradient poorly.", "The gradient at Pd1 and Pd2 is what is left of large parts that cancel. In our repeats of gradients over 0.3 × 10²¹ V/m² that passed our other checks, our DFT code's and VASP's sizes differed by over a quarter at 3 of 36 sites of Pd and 12 of 55 of Pt.", "At Th, Pd1 and Pd2, a coarser mesh of k-points may change the gradient by up to a quarter, or by 0.04 × 10²¹ V/m² where it is small."]}, "run_times": {"this_property": ["Our DFT code, r²SCAN single point with electric field gradients (9 atoms, 2,736 k-points): 16 s on 16 vCPUs (AMD EPYC).", "Our DFT code, r²SCAN single point with electric field gradients (9 atoms, 1,215 k-points): 38 s on 4 vCPUs (AMD EPYC).", "Our DFT code, r²SCAN single point (9 atoms, 588 k-points): 54 s on 4 vCPUs (Intel Xeon).", "Together these used 10 vCPU-minutes."]}}